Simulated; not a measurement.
{"material": "amorphous SiO₂/largely crystalline HfO₂ with an oxide layer of 75% Zr and 25% Y", "family": "dipole layers between amorphous silica and largely crystalline hafnia", "design": {"dopant": "Y", "codopant": "Zr", "share": 75}, "added_cations_1e14_per_cm2": {"Y": 1.81, "Zr": 5.44}, "method": "Learned potentials made this structure. NEP89 quenched the two films, and PET-MAD relaxed them, and then, with every mass set to 25 u, melted the middle of the stack at 5000 K, held it at 3200 K for 4.5 ps, cooled it to 1400 K in 9 ps and then to 100 K, and relaxed it. r²SCAN at 500 eV (PAW, Γ point, dipole correction) then relaxed it for up to 12 steps, towards 0.12 eV/Å. Atoms tagged 0 stayed where the potentials put them, and those tagged 2 moved as one body. The undoped stacks' and crystalline oxides' values were calculated beforehand in the DFT code, with the same PAW files. A threshold shift is the vacuum step of a blank, which is the same stack with a layer of HfO₂, less this stack's.", "check_against_measurements": "This method missed its check: for six elements, differences between mean shifts were 0.32 V off, where 0.25 was allowed and predicting no change gives 0.44. That supports a large change's direction, and not its size. The other quantities are unchecked. Measured with Y alone, in other stacks: −0.14 V for 0.1 nm of its oxide, and −0.22 V for 0.7 nm (Zheng et al., IEEE Transactions on Electron Devices, 2022). No measured shift was compared for Zr.", "limits": "There is no silicon channel, gate metal or fixed charge, and the layer was put at the interface by hand. The potentials have no explicit long-range electrostatics. PET-MAD's energies favour large dipoles more than r²SCAN's do, so it probably exaggerates differences between layers. The slab's free faces can set its gap. The melt's height is fixed by an assumed volume for each oxide, which the added thickness mostly repeats.", "note": "This is one small glass. Its step scatters from glass to glass by 0.6 to 1.2 V, depending on the layer, so only the mean of many is a prediction. A state's shares are as the DFT code divides it among the atoms, and another division would give other shares.", "zero_of_the_shifts": "The blank only adds HfO₂ to HfO₂, which should shift nothing, yet its vacuum step lies 0.26 ± 0.05 V from that of the stack with no layer, for an unknown cause. So the zero of these shifts is unsure by about that much, and those from the blank were mostly more negative than the measured ones. This layer's mean shift is negative from the blank and positive from the stack with no layer, so the calculation doesn't show which way it moves a threshold.", "threshold_shift_of_all_cells_V": {"mean": -0.12, "standard_error": 0.061, "cells": 127, "mean_from_the_stack_with_no_layer": 0.141}, "r2SCAN": {"vacuum_step_hafnia_less_silica_eV": -1.112, "slab_gap_eV": 4.106, "highest_filled_state_shares": {"O": 0.95, "Si": 0.0, "Hf": 0.04, "Zr": 0.0, "Y": 0.0}, "lowest_empty_state_shares": {"O": 0.36, "Si": 0.01, "Hf": 0.21, "Zr": 0.42, "Y": 0.01}, "threshold_shift_V": -0.303, "largest_force_left_eV_per_angstrom": 0.565, "dopants": {"Y": {"effective_coordination_number": 4.66, "oxygen_bond_angstrom": 2.212, "share_of_its_oxygens_on_Si": 0.25, "share_of_its_oxygens_on_Hf": 0.62}, "Zr": {"effective_coordination_number": 5.42, "oxygen_bond_angstrom": 2.097, "share_of_its_oxygens_on_Si": 0.24, "share_of_its_oxygens_on_Hf": 0.72}}, "Si_O_Si_bridges": 43, "oxygens_on_one_Si": 10, "O_O_bonds": 0}, "structure_from_the_learned_potentials": {"cell_angstrom": [10.5, 10.5, 29.0], "elements": "O O O O O Si Si O Si Si Si O Si Si O O O Si O Si Si O O Si Si Si O O O O O Si O O O O O O O O Si O O O Si O O O O O O O O Si O O O Si Si O Si Si Si O Si O Si O O O O O Hf O O O Hf O Hf O O O O O O O Hf O O O Hf Hf O O O O Hf O O O O O O Hf Hf O Hf O Hf O O Hf O O Hf Hf O O Hf O Hf O Hf O Hf O Hf O O Hf O Hf O O Hf O O O O O O O Hf Hf Zr Zr O O O O Y Zr O O O O O Zr Zr Zr O Y O O O O O", "tags": "10101100000011110010110100110001001100111010000101011100101101001011011021122222121211221221222121211111111222211122211221121112221212122121121111111111111111111111111", "positions_angstrom": [[0.103, 6.243, 10.659], [6.463, 9.793, 5.203], [8.459, 6.228, 12.056], [7.145, 3.904, 5.584], [6.159, 5.247, 12.447], [9.506, 0.69, 9.048], [5.062, 9.721, 6.041], [4.737, 3.018, 6.127], [2.286, 0.317, 6.121], [1.471, 7.931, 7.39], [6.609, 5.971, 8.476], [3.157, 4.156, 7.857], [1.402, 7.052, 10.236], [9.619, 5.282, 11.448], [1.234, 7.991, 8.95], [4.046, 4.116, 13.335], [5.326, 6.929, 8.102], [5.747, 4.28, 6.319], [2.68, 8.195, 14.066], [3.699, 2.698, 7.317], [0.651, 9.649, 11.392], [5.02, 3.63, 10.753], [3.79, 0.089, 5.485], [5.278, 3.907, 12.342], [8.681, 3.822, 6.152], [6.807, 9.943, 8.47], [10.237, 10.114, 10.067], [4.683, 2.168, 15.672], [4.597, 8.189, 5.931], [6.177, 4.528, 7.87], [0.676, 4.201, 8.496], [4.077, 2.495, 10.062], [8.748, 3.639, 7.772], [8.982, 10.395, 5.264], [10.176, 4.135, 12.436], [6.758, 6.077, 10.049], [1.889, 9.407, 6.832], [8.011, 6.479, 7.756], [9.881, 2.132, 9.707], [7.865, 0.586, 9.049], [2.172, 4.396, 9.119], [4.516, 2.015, 8.536], [4.163, 9.312, 11.644], [9.978, 0.842, 7.48], [9.97, 1.032, 5.864], [5.452, 10.163, 7.58], [8.366, 7.775, 5.441], [2.566, 3.144, 10.081], [2.732, 6.909, 7.138], [5.318, 9.762, 15.282], [0.962, 0.732, 5.257], [0.344, 6.573, 13.899], [4.14, 1.241, 11.027], [1.901, 8.964, 17.271], [9.45, 2.54, 5.505], [2.49, 1.681, 6.994], [6.322, 7.825, 12.004], [7.912, 9.303, 5.782], [5.789, 9.258, 11.449], [6.275, 9.31, 9.878], [9.066, 6.73, 6.496], [6.915, 6.39, 11.616], [4.341, 6.862, 6.792], [4.889, 5.607, 5.887], [3.397, 0.212, 12.033], [9.337, 5.275, 5.814], [9.733, 3.611, 9.034], [6.314, 10.426, 12.439], [0.046, 7.358, 6.826], [2.437, 5.83, 9.863], [8.954, 4.388, 10.231], [7.828, 9.237, 7.416], [9.559, 9.398, 22.257], [9.687, 5.502, 16.304], [6.995, 9.624, 19.126], [0.172, 0.648, 21.977], [6.89, 7.648, 23.348], [5.739, 2.398, 23.787], [4.3, 2.396, 22.268], [2.931, 9.389, 23.73], [6.961, 2.049, 19.428], [0.487, 5.898, 23.793], [5.705, 7.692, 16.761], [5.74, 5.901, 23.787], [9.088, 4.074, 18.221], [9.436, 2.397, 20.143], [6.891, 4.148, 23.353], [2.93, 5.893, 23.741], [6.136, 4.754, 16.239], [0.172, 4.146, 21.98], [9.556, 2.398, 22.26], [2.785, 7.732, 19.673], [2.894, 0.646, 21.782], [5.419, 4.146, 21.971], [2.931, 2.388, 23.746], [3.74, 5.896, 19.822], [9.558, 5.898, 22.256], [4.225, 2.437, 19.933], [0.487, 2.395, 23.797], [2.079, 1.595, 17.46], [1.705, 2.23, 19.815], [9.605, 0.844, 18.026], [7.838, 9.999, 16.454], [2.3, 1.271, 15.515], [10.147, 6.023, 18.246], [7.316, 2.272, 16.742], [8.098, 4.13, 16.302], [5.421, 7.644, 21.962], [4.302, 5.894, 22.267], [2.897, 7.634, 21.781], [8.178, 2.402, 23.725], [7.906, 7.782, 19.658], [6.32, 4.393, 18.729], [3.905, 9.433, 20.163], [1.639, 7.643, 23.366], [1.638, 4.143, 23.373], [8.147, 4.148, 21.768], [3.159, 7.865, 17.596], [5.246, 5.907, 17.779], [8.147, 0.652, 21.768], [6.888, 0.649, 23.35], [1.201, 4.432, 18.478], [3.109, 0.702, 19.378], [8.178, 9.399, 23.718], [2.868, 3.982, 19.525], [1.052, 7.052, 19.246], [6.176, 9.567, 17.267], [2.895, 4.136, 21.789], [0.488, 9.396, 23.794], [4.304, 9.394, 22.259], [2.817, 9.842, 16.213], [1.64, 0.644, 23.368], [10.03, 2.773, 16.262], [0.175, 7.649, 21.972], [7.902, 3.873, 19.775], [5.739, 9.398, 23.78], [8.179, 5.902, 23.72], [2.138, 3.324, 15.156], [8.149, 7.646, 21.765], [3.871, 6.067, 15.839], [9.028, 5.841, 20.092], [5.417, 0.648, 21.966], [9.138, 0.946, 15.958], [8.392, 0.542, 19.614], [3.972, 8.105, 15.53], [5.842, 0.867, 14.167], [1.53, 8.238, 11.318], [6.19, 6.938, 19.203], [10.322, 9.456, 12.75], [3.984, 4.031, 17.737], [0.234, 4.573, 14.634], [4.002, 4.122, 15.328], [3.624, 0.726, 13.576], [9.305, 9.355, 20.222], [8.522, 3.93, 14.404], [1.778, 9.656, 18.726], [8.835, 7.46, 18.017], [5.581, 2.516, 17.858], [0.73, 8.357, 14.284], [0.279, 2.553, 18.326], [0.498, 0.46, 15.166], [8.367, 2.658, 12.767], [6.183, 2.678, 12.928], [4.82, 0.588, 18.032], [1.831, 0.249, 11.626], [7.972, 1.163, 14.254], [0.737, 8.279, 16.418]]}, "structure_after_r2SCAN": {"cell_angstrom": [10.5, 10.5, 29.0], "elements": "O O O O O Si Si O Si Si Si O Si Si O O O Si O Si Si O O Si Si Si O O O O O Si O O O O O O O O Si O O O Si O O O O O O O O Si O O O Si Si O Si Si Si O Si O Si O O O O O Hf O O O Hf O Hf O O O O O O O Hf O O O Hf Hf O O O O Hf O O O O O O Hf Hf O Hf O Hf O O Hf O O Hf Hf O O Hf O Hf O Hf O Hf O Hf O O Hf O Hf O O Hf O O O O O O O Hf Hf Zr Zr O O O O Y Zr O O O O O Zr Zr Zr O Y O O O O O", "tags": "10101100000011110010110100110001001100111010000101011100101101001011011021122222121211221221222121211111111222211122211221121112221212122121121111111111111111111111111", "positions_angstrom": [[-0.07, 6.394, 10.334], [6.463, 9.793, 5.203], [8.514, 6.262, 12.033], [7.145, 3.904, 5.584], [6.322, 5.074, 12.415], [9.448, 0.715, 9.012], [5.062, 9.721, 6.041], [4.737, 3.018, 6.127], [2.286, 0.317, 6.121], [1.471, 7.931, 7.39], [6.609, 5.971, 8.476], [3.157, 4.156, 7.857], [1.38, 7.057, 10.189], [9.707, 5.393, 11.366], [1.355, 8.078, 8.955], [4.147, 3.893, 13.096], [5.326, 6.929, 8.102], [5.747, 4.28, 6.319], [2.694, 8.011, 13.808], [3.699, 2.698, 7.317], [0.608, 9.636, 11.246], [5.193, 3.559, 10.622], [3.79, 0.089, 5.485], [5.462, 3.72, 12.225], [8.681, 3.822, 6.152], [6.807, 9.943, 8.47], [10.176, 10.091, 9.946], [4.876, 1.984, 15.393], [4.597, 8.189, 5.931], [6.177, 4.528, 7.87], [0.676, 4.201, 8.496], [4.127, 2.484, 10.049], [8.748, 3.639, 7.772], [8.982, 10.395, 5.264], [10.446, 4.121, 12.051], [6.776, 6.04, 10.04], [1.889, 9.407, 6.832], [8.011, 6.479, 7.756], [9.802, 2.148, 9.73], [7.809, 0.654, 8.994], [2.18, 4.373, 9.132], [4.516, 2.015, 8.536], [4.181, 9.259, 11.45], [9.978, 0.842, 7.48], [9.97, 1.032, 5.864], [5.452, 10.163, 7.58], [8.366, 7.775, 5.441], [2.624, 3.149, 10.102], [2.732, 6.909, 7.138], [5.299, 9.563, 14.932], [0.962, 0.732, 5.257], [0.42, 6.344, 13.326], [4.182, 1.225, 10.998], [1.854, 8.797, 16.877], [9.45, 2.54, 5.505], [2.49, 1.681, 6.994], [6.21, 7.677, 11.989], [7.912, 9.303, 5.782], [5.818, 9.15, 11.403], [6.37, 9.229, 9.854], [9.066, 6.73, 6.496], [6.955, 6.305, 11.609], [4.341, 6.862, 6.792], [4.889, 5.607, 5.887], [3.384, 0.127, 11.868], [9.337, 5.275, 5.814], [9.719, 3.644, 9.039], [6.414, 10.248, 12.408], [0.046, 7.358, 6.826], [2.379, 5.801, 9.904], [8.917, 4.43, 10.213], [7.828, 9.237, 7.416], [9.695, 9.193, 21.823], [9.983, 5.332, 15.885], [7.251, 9.413, 18.573], [0.308, 0.443, 21.543], [7.026, 7.442, 22.914], [5.875, 2.193, 23.353], [4.436, 2.191, 21.833], [3.067, 9.184, 23.295], [7.158, 1.817, 18.906], [0.623, 5.693, 23.359], [5.613, 7.642, 16.694], [5.876, 5.696, 23.353], [9.181, 3.899, 17.769], [9.584, 2.197, 19.701], [7.027, 3.943, 22.919], [3.066, 5.687, 23.307], [6.366, 4.672, 16.024], [0.308, 3.941, 21.546], [9.692, 2.193, 21.826], [2.83, 7.548, 19.235], [3.03, 0.441, 21.348], [5.555, 3.941, 21.537], [3.066, 2.183, 23.312], [3.875, 5.726, 19.317], [9.694, 5.693, 21.822], [4.326, 2.228, 19.547], [0.623, 2.19, 23.363], [2.206, 1.386, 17.199], [1.795, 2.075, 19.49], [9.72, 0.639, 17.542], [7.61, 10.198, 15.675], [2.516, 1.074, 15.171], [10.298, 5.781, 17.853], [7.45, 2.206, 16.184], [8.294, 4.032, 15.822], [5.557, 7.439, 21.528], [4.438, 5.689, 21.832], [3.033, 7.429, 21.347], [8.314, 2.196, 23.291], [8.108, 7.574, 19.216], [6.326, 4.132, 18.513], [4.008, 9.225, 19.704], [1.775, 7.438, 22.932], [1.773, 3.938, 22.939], [8.283, 3.943, 21.334], [2.937, 7.533, 17.112], [5.367, 5.725, 17.528], [8.283, 0.447, 21.334], [7.024, 0.443, 22.916], [1.338, 4.208, 18.051], [3.18, 0.522, 18.979], [8.314, 9.193, 23.284], [2.998, 3.777, 19.126], [1.094, 6.808, 18.969], [6.183, 9.505, 16.873], [3.03, 3.93, 21.355], [0.624, 9.19, 23.36], [4.44, 9.189, 21.825], [2.901, 9.665, 15.958], [1.775, 0.439, 22.934], [10.169, 2.624, 15.827], [0.311, 7.443, 21.538], [8.037, 3.684, 19.345], [5.875, 9.193, 23.346], [8.315, 5.697, 23.286], [2.298, 3.144, 14.926], [8.285, 7.441, 21.331], [4.094, 5.888, 15.476], [9.178, 5.611, 19.674], [5.553, 0.443, 21.531], [9.395, 0.833, 15.472], [8.574, 0.339, 19.18], [4.031, 7.939, 15.209], [6.369, 0.714, 14.142], [1.473, 8.191, 11.325], [6.438, 6.644, 18.914], [10.233, 9.419, 12.565], [4.11, 3.819, 17.349], [0.482, 4.374, 14.243], [4.134, 3.936, 15.09], [3.456, 0.554, 13.414], [9.483, 9.157, 19.786], [8.75, 3.886, 13.94], [1.816, 9.433, 18.375], [8.959, 7.186, 17.547], [5.75, 2.372, 17.452], [0.741, 8.126, 13.852], [0.438, 2.352, 17.942], [0.72, 0.347, 14.764], [8.57, 2.632, 12.273], [6.404, 2.508, 12.768], [4.932, 0.432, 17.666], [1.832, 0.178, 11.374], [8.412, 1.132, 13.748], [0.626, 8.301, 15.969]]}, "run_times": ["melt and quench of 2 cells with the learned potential PET-MAD, 64 runs (167 atoms): 2,131 to 6,857 s each on 4 vCPUs (AMD EPYC, Intel Xeon).", "r²SCAN relaxation, 127 runs (167 atoms): 118 to 1,053 s each on 16 vCPUs (AMD EPYC, Intel Xeon).", "HSE06 single point, 4 runs (167 atoms): 379 to 1,100 s each on 16 vCPUs (AMD EPYC)."]}